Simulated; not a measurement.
{"formula": "Sc3AlO6", "space_group": "Cmc2_1", "property": "second-order optical susceptibility", "method": {"name": "r²SCAN perturbation theory to third order, for the electrons at low frequency with the ions held", "program": "The DFT code, with our own scripts for the figures over directions", "known_error": "In our tests on 17 crystals with gaps over 1.5 eV in r²SCAN, a main entry was typically 15% from the one measured with infrared light and at worst 3 times it, in NaNO₂, and small entries were far rougher."}, "notes": ["The response has local fields but no excitons, and keeps r²SCAN's own gap, which is about 4.7 eV on its k-mesh, though a mesh can miss the band edges.", "d is half of χ⁽²⁾, in Voigt's notation with x, y and z along a, b and c. Symmetry, and Kleinman's at low frequency, gives the entries that aren't listed, and all change sign in the inverted crystal.", "A powder's d is Kurtz and Perry's root mean square over orientations, which ignores phase matching. The largest d is a size, without its sign.", "Miller's ratio is the powder's d over the cube of the mean linear susceptibility.", "The remaining notes are on the crystal's structure and ground state.", "The gap in r²SCAN is typically 20 to 30% too narrow, by our tests."], "caution": "The crystal's structure or ground state is in some doubt; see the notes after the results.", "values": {"powder_d_pm_per_V": 1.07, "largest_d_with_pump_and_harmonic_polarised_alike_pm_per_V": 2.19, "light_polarised_for_that_d": "along c", "d_pm_per_V": {"d33": -2.19, "d31": 1.16, "d32": 0.43}, "refractive_indices_for_light_polarised": {"along a": 2.056, "along b": 2.023, "along c": 2.052}, "miller_ratio_pm_per_V": 0.033}, "structure": {"cell": {"a": 8.264, "b": 10.385, "c": 5.065}, "sites": [["Sc", "4a", 0, 0.1003, 0], ["Sc", "8b", 0.192, 0.3962, 0.0557], ["Al", "4a", 0, 0.3023, 0.585], ["O", "4a", 0, 0.2861, 0.2408], ["O", "4a", 0, 0.4574, 0.7288], ["O", "8b", 0.1595, 0.2305, 0.7631], ["O", "8b", 0.1618, 0.0227, 0.2779]], "relaxed_in": "r²SCAN", "starting_structure": "a calculated one from the Alexandria database"}, "ground_state": {"method": "r²SCAN", "program": "dft", "energy_above_hull_meV_per_atom": 73, "magnetic_order": "none"}, "notes_on_the_results": {"notes": ["The remaining notes are on the crystal's structure and ground state.", "The crystal lies 73 meV per atom above another structure of this formula, one from Alexandria in space group R-3."]}, "run_times": {"this_property": ["r²SCAN DFPT Raman tensors and χ⁽²⁾ with their ground state (20 atoms, 3×3×3 k-mesh, 36-point k-mesh for the density and further k-points of its own for the field's response): 66 s on 16 vCPUs (Intel Xeon)."]}}